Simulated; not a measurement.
{"formula": "Mg3CdTe4", "space_group": "P-43m", "property": "point defect", "of": {"defect": "Te on Cd's site"}, "method": {"name": "r²SCAN+rVV10 supercell at one k-point, searched from several starting structures in PBEsol, corrected for its size, and set against HSE06's band edges, with the energies of the states that are stable or nearly so from a larger supercell of 96 atoms", "program": "VASP 6.6.1, with our DFT code for the band edges and the permittivity, and pydefect 0.10.1 for the correction", "known_error": "This sort of defect wasn't checked systematically, but donors' levels deeper than 0.1 eV were 0.4 eV from measured ones on average, and anion vacancies' 0.6 eV; formation energies were 0.5 eV off for Schottky and Frenkel pairs, nearly all in halides, and a like calculation of neutral oxygen vacancies was 0.8 eV off; those tests had no larger supercell."}, "notes": ["Charges from +4 to −2 were calculated, in a supercell of 48 atoms whose images lie 11.2 Å apart. There, at one mean-value k-point, away from Γ, VASP relaxed 24 defect structures with PBEsol, and then, with r²SCAN+rVV10, the best at each charge that the defect held. A relaxation stops, often at its first step in the second functional, once it is predicted to gain under 4 meV more in the first or 8 meV in the second, and that gain is counted. One that runs out of steps may have up to 50 meV left. The size correction (after Kumagai and Oba) uses a static permittivity of 7.9.", "The remaining notes are on the crystal's structure and ground state.", "The gap in r²SCAN+rVV10 is typically 20 to 30% too narrow, by our tests.", "With spin–orbit coupling a gap in r²SCAN+rVV10 is usually too narrow, so it needn't be nearer the real one than the gap without."], "caution": "Some of these results are doubtful; see the notes after them.", "values": {"host_band_gap_eV": 2.75, "stable_charges": [2, 1, 0, -1, -2], "transition_levels": [{"charges": "+2/+1", "above_valence_band_eV": 0.39, "below_conduction_band_eV": 2.36}, {"charges": "+1/0", "above_valence_band_eV": 0.82, "below_conduction_band_eV": 1.94}, {"charges": "0/-1", "above_valence_band_eV": 1.94, "below_conduction_band_eV": 0.81}, {"charges": "-1/-2", "above_valence_band_eV": 1.97, "below_conduction_band_eV": 0.79}], "formation_energy_with_fermi_level_at_valence_band_top_eV": {"+3": 1.39, "+2": 0.45, "+1": 0.84, "0": 1.66, "-1": 3.6, "-2": 5.57}, "formation_energy_with_fermi_level_in_mid_gap_eV": 1.66, "growth_for_these_energies": {"favours_the_defect": "most", "chemical_potentials_from_elements_at_0_K_eV": {"Te": -0.09, "Cd": -0.94}, "in_equilibrium_with": ["solid MgTe from the Materials Project", "solid MgTe₂ from the Materials Project"]}, "opposite_growth": {"chemical_potentials_from_elements_at_0_K_eV": {"Te": -1.03, "Cd": 0.0}, "in_equilibrium_with": ["elemental Cd", "solid MgTe from the Materials Project"], "adds_to_formation_energy_eV": 1.89}, "unpaired_electrons": {"+2": 0, "+1": 1, "0": 0, "-1": 1, "-2": 0}, "capture_of_a_carrier": {"charge_before": 1, "captures": "electron", "zero_phonon_line_eV": 1.94, "relaxation_energy_eV": 0.54, "mean_phonon_energy_meV": 19, "huang_rhys_factor": 29.0, "classical_barrier_to_nonradiative_capture_eV": 0.9, "emission_peak_if_radiative_eV": 1.4, "emission_width_at_300_K_eV": 0.4}}, "structure": {"cell": {"a": 6.458}, "sites": [["Mg", "3c", 0, 0.5, 0.5], ["Cd", "1a", 0, 0, 0], ["Te", "4e", 0.253, 0.253, 0.253]], "relaxed_in": "r²SCAN+rVV10", "starting_structure": "an ordered model of a disordered alloy, made by putting other elements into a structure from the Materials Project or the Crystallography Open Database and relaxing it with the learned potential PET-OMat"}, "ground_state": {"method": "r²SCAN+rVV10", "program": "our DFT code", "energy_above_hull_meV_per_atom": 2, "magnetic_order": "none"}, "notes_on_the_results": {"notes": ["Aligned by the mean electrostatic potential, HSE06's valence-band top lies 0.26 eV below r²SCAN+rVV10's, and its conduction-band bottom 0.10 eV above r²SCAN+rVV10's, whose gap is 2.40 eV with the supercell's settings. These values leave out spin–orbit coupling, which narrows the ground state's gap by 0.26 eV. Unless it is said below, a deep level stays put while those edges move, so its depth changes by that edge's shift.", "With r²SCAN+rVV10, VASP also relaxed the states that are stable or nearly so in a larger supercell, of 96 atoms whose images lie 15.8 Å apart, and corrected them likewise. That changed their energies by −0.04 eV at +2, −0.06 eV at +1, −0.04 eV at 0, 0.00 eV at −1 and +0.03 eV at −2. The results include those changes, while the structures, the relaxation that follows a capture and any other state's energy are the first cell's. Counting from the valence-band top, the first cell alone gave (+2/+1) at 0.41 eV; (+1/0) at 0.80 eV; (0/−1) at 1.91 eV; (−1/−2) at 1.94 eV.", "At a charge of +2, it has 4 Te at 2.95 to 2.98 Å, where Cd had 4 Te at 2.83 Å. At a charge of +1, with one unpaired electron and 87% of the atoms' spin on two Te, it has 4 Te at 2.94 to 3.37 Å, where Cd had 4 Te at 2.83 Å, and lies 0.6 Å off the site. At a charge of 0, it has 3 Te at 2.93 to 2.97 Å, where Cd had 4 Te at 2.83 Å (of which 1 Te is now 3.75 Å away), and lies 1.1 Å off the site. At a charge of −1, with one unpaired electron and 57% of the atoms' spin on one Te, it has 3 Te at 2.84 to 3.36 Å and 1 Mg at 3.04 Å, where Cd had 4 Te at 2.83 Å (of which 1 Te is now 3.86 Å away), and lies 1.4 Å off the site, and one Te atom has moved 0.9 Å away from the defect's site. At a charge of −2, it has 2 Te at 2.83 to 3.17 Å and 2 Mg at 2.89 Å, where Cd had 4 Te at 2.83 Å (of which 2 Te are now 3.95 Å away), and lies 1.8 Å off the site, and one Te atom has moved 1.3 Å away from the defect's site.", "These energies put the crystal 2 meV per atom above its competing phases of other formulas, which is within the functional's error, so it is taken as level with them, which narrows the chemical potentials' range or fixes them.", "At a charge of +1 the defect can capture an electron from the conduction-band bottom, which frees 1.94 eV. The atoms then move, by 5.8 amu^½ Å in mass-weighted distance, and give 0.54 eV to phonons, so the emission peaks at 1.40 eV. Of that relaxation, 0.08 eV is the correction for the cell's size, mostly for the ions' polarisation beyond it. The motion and its forces are only those within the cell. By the forces that set off that motion, the phonons' mean energy is 19 meV, and so the Huang–Rhys factor is 29. That makes the band 0.24 eV wide at half its height in the cold, and 0.40 eV at 300 K. The two states' parabolas cross 0.90 eV up, which is the classical barrier to capture without light. Any error in HSE06's gap passes into these energies. Stiff modes rule the phonons' mean energy, so the Huang–Rhys factor is a lower bound. In our tests in GaN, this method's emission peaks were 0.15 to 0.9 eV too low.", "With the Fermi level at the valence-band top, the formation energy is 2.60 eV at a charge of +4. By these runs that charge is never stable, and in a larger cell the defect may not keep it.", "At a charge of +3, where it isn't stable, the last carriers may be the band's own, which only so small a cell holds near the defect. The size correction reaches 2.1 eV in the first supercell, so the energy at a charge of +3 is less sure. The charge −1 is stable by only 0.01 eV, which is within this method's error, so it may not be stable at all. Places off the site weren't searched at a charge of +4, and so small an ion may lie lower at one. Only the nearest neighbours are listed, so longer bonds may be left out. HSE06 often makes so wide a gap too narrow, by a few tenths of an eV or, in the widest, by over 2 eV, so levels may lie further from one edge or both than is given, and one just inside the true gap may be missed. The edges' error also passes into the formation energies of charged states, and of those with a shallow or localised carrier."]}, "run_times": {"this_property": ["Our DFT code, r²SCAN single point, 2 runs (8 atoms): 12 s (32 k-points) and 12 s (128 k-points) on 4 vCPUs (Intel Xeon).", "Our DFT code, r²SCAN single point with band energies, 3 runs (8 atoms): from 7 s (5×5×5 k-mesh, bands at 4 k-points) to 13 s (32 k-points, bands at 19 k-points) on 4 vCPUs (Intel Xeon), summing to 28 s.", "Our DFT code, HSE06 single point (8 atoms, 32 k-points): 16 s on 16 vCPUs (AMD EPYC).", "Our DFT code, r²SCAN DFPT Γ-point phonons, permittivity and Born charges with their ground state (8 atoms, 54 k-points, further k-points of its own for the field's response): 99 s on 4 vCPUs (Intel Xeon 6975P-C).", "pydefect, finite-size charge corrections, 30 runs: 2 to 4 s each on 4 vCPUs (AMD EPYC), summing to 81 s.", "Its runs, timed or not, include those on the perfect crystal, and any on an element, but not those behind its hull of competing phases."]}}